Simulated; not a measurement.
{"material": "Re(0001) on N-ended Ta₂N(11−21) (ε-Fe₂N structure)", "family": "metal films on conducting carbides and nitrides", "design": {"metal": "Re(0001)", "substrate": "Ta2N(11-21):N"}, "interface": "Re(0001) on N-ended Ta₂N(11−21) (ε-Fe₂N structure)", "metal_structure": "hcp", "model": "A clean film on a clean face, at 0 K. It is strained to a common cell with at least six of its atoms to a layer, and never to a smaller one or a multiple of that, even where the two lattices match, so it usually meets the face at many different sites. The work of adhesion is the work to part them, or twice the metal's surface energy if that is less. The contact angle follows from it by the Young–Dupré equation.", "method": "r²SCAN+rVV10 with PAW at 450 eV, in the DFT code. The learned potential PET-MAD searched for the face's reconstruction and the film's placing, and DFT relaxed the lowest that it found, with the ceramic's lower half held and the film's outer layers rigid. There is no dipole correction. Each material's crystal and surface energy, and an insulator's band edges, were calculated once beforehand, and aren't among this design's timed runs.", "check_against_measurements": {"summary": "The work of adhesion was compared with published wetting, mostly read at second hand (Samsonov 1980, Xiao 1996, Nicholas 1998, Frage 2002, and others). Nearly all is of liquid drops, whose works were divided by 0.78, the median ratio of the liquids' measured tensions to the calculated surface energies. Only six pairs on these crystals were scored, too few for a verdict. Changes between Ag, Cu, Co and Ni on TiN were 0.89 J/m² off, against 1.68 for predicting none. The one change of substrate was 2.7 J/m² off, against a single doubtful angle for Co on ZrN, so the least change is supported only for a change of metal. On TiN and TiC, Ag, Cu, Co and Sn came out 0.5 to 1.2 J/m² too high. Pairs that reacted in the laboratory or were disputed were left out, though some are allowed here, such as Co on TiC. The angle was not scored, and the height is unchecked. Those six are all on the rock salt structure. Two that were found later, Cu on Mo₂C and Ag on Ti₂SnC, were missed by 0.1 and 0.2 J/m². The second was calculated to wet fully, so its value is just twice silver's surface energy. The other structures are unchecked, as are films of Sb, Bi and compounds.", "properties": {"work of adhesion": {"bar": "missed, with an error in a change of 1.30 J/m² where at most 0.45 was allowed, on 4 independent changes where 8 were needed", "least_change_taken_as_resolved": "1.5 J/m²"}}}, "warnings": ["This face's ending names its highest atoms, or an ionic crystal's highest cation, which needn't make up its whole outer plane."], "caution": "Some of these results are doubtful; see the notes after them.", "work_of_adhesion_J_per_m2": 3.61, "work_to_part_J_per_m2": 3.61, "work_to_part_before_sides_relax_J_per_m2": 4.44, "work_to_part_by_PET_MAD_J_per_m2": 3.33, "given_back_as_sides_relax_J_per_m2": {"film": 0.36, "ceramic": 0.47}, "contact_angle_degrees": 83, "metal_surface_energy_J_per_m2": 3.21, "ceramic_surface_energy_mean_of_both_faces_J_per_m2": 2.89, "first_layer_above_highest_ceramic_atom_angstrom": 1.39, "first_layer_to_nearest_ceramic_atom": {"Re–Ta": {"least_angstrom": 2.73, "mean_angstrom": 2.86, "film_atoms": 8, "film_atoms_near_the_least": 8, "near_means_within_angstrom": 0.35}, "Re–N": {"least_angstrom": 2.07, "mean_angstrom": 2.35, "film_atoms": 8, "film_atoms_near_the_least": 6, "near_means_within_angstrom": 0.35}}, "in_the_top_angstrom_of_a_cell_of_the_bare_face": "4 N and 3 Ta", "area_angstrom2": 51.1, "film_principal_strains": [0.0143, -0.0411], "angle_as_laid_between_film_shortest_in_plane_bond_and_face_shortest_repeat_degrees": 19.3, "k_mesh": [4, 4, 1], "crystals": ["Ta₂N is indexed in P-31m, with a = 5.279 Å, c = 4.921 Å, as DFT relaxed it. It started from the Materials Project's entry mp-1079438, which PET-MAD relaxed first."], "structure_relaxed_by_PET_MAD": {"cell_angstrom": [[7.217, 0.0, 0.0], [1.424, 7.075, 0.0], [0.0, 0.0, 27.498]], "elements": ["Ta", "Ta", "Ta", "N", "Ta", "Ta", "Ta", "N", "N", "Ta", "Ta", "Ta", "N", "Ta", "Ta", "Ta", "N", "N", "Ta", "Ta", "Ta", "N", "Ta", "Ta", "Ta", "N", "N", "Ta", "Ta", "Ta", "N", "Ta", "Ta", "Ta", "N", "N", "Re", "Re", "Re", "Re", "Re", "Re", "Re", "Re", "Re", "Re", "Re", "Re", "Re", "Re", "Re", "Re", "Re", "Re", "Re", "Re", "Re", "Re", "Re", "Re", "Re", "Re", "Re", "Re", "Re", "Re", "Re", "Re"], "positions_angstrom": [[5.106, 4.09, 5.674], [3.019, 6.564, 5.656], [6.937, 1.785, 5.663], [1.862, 1.575, 5.519], [2.045, 3.654, 5.948], [3.994, 1.327, 5.938], [7.42, 6.055, 5.875], [7.181, 3.943, 5.5], [3.555, 4.91, 6.831], [1.729, 1.43, 7.822], [7.042, 3.779, 7.852], [5.095, 6.152, 7.803], [7.208, 5.921, 7.96], [5.968, 0.986, 8.215], [2.098, 5.686, 8.199], [4.06, 3.332, 8.212], [3.608, 6.893, 9.187], [7.47, 2.177, 9.187], [7.06, 5.776, 10.165], [3.654, 1.086, 10.194], [1.724, 3.386, 10.174], [3.847, 3.17, 10.4], [4.117, 5.27, 10.458], [5.985, 2.87, 10.596], [0.661, 0.536, 10.515], [7.716, 4.2, 13.884], [5.661, 6.565, 11.53], [3.64, 3.041, 12.608], [1.72, 5.355, 12.654], [5.693, 0.604, 12.618], [0.564, 0.377, 12.699], [0.848, 2.464, 12.789], [2.634, 0.124, 12.816], [5.869, 4.845, 12.897], [4.105, 1.356, 13.685], [3.785, 5.126, 12.507], [7.244, 2.776, 15.342], [9.462, 4.465, 15.277], [9.157, 7.229, 15.074], [11.972, 3.709, 15.367], [11.654, 6.269, 15.386], [9.89, 1.873, 15.118], [14.186, 5.547, 15.269], [13.832, 8.143, 15.42], [8.312, 1.544, 17.422], [10.446, 3.311, 17.521], [10.07, 5.966, 17.438], [12.998, 2.462, 17.568], [12.65, 5.114, 17.548], [12.25, 7.758, 17.513], [7.933, 4.22, 17.5], [14.823, 6.881, 17.524], [7.332, 2.755, 19.773], [9.492, 4.523, 19.773], [9.125, 7.176, 19.773], [12.021, 3.639, 19.773], [11.653, 6.292, 19.773], [9.86, 1.87, 19.773], [14.181, 5.408, 19.773], [13.813, 8.061, 19.773], [8.298, 1.576, 21.998], [10.458, 3.344, 21.998], [10.09, 5.997, 21.998], [12.986, 2.46, 21.998], [12.618, 5.113, 21.998], [12.25, 7.766, 21.998], [7.93, 4.229, 21.998], [14.778, 6.882, 21.998]]}, "structure_relaxed_by_DFT": {"cell_angstrom": [[7.217, 0.0, 0.0], [1.424, 7.075, 0.0], [0.0, 0.0, 27.498]], "elements": ["Ta", "Ta", "Ta", "N", "Ta", "Ta", "Ta", "N", "N", "Ta", "Ta", "Ta", "N", "Ta", "Ta", "Ta", "N", "N", "Ta", "Ta", "Ta", "N", "Ta", "Ta", "Ta", "N", "N", "Ta", "Ta", "Ta", "N", "Ta", "Ta", "Ta", "N", "N", "Re", "Re", "Re", "Re", "Re", "Re", "Re", "Re", "Re", "Re", "Re", "Re", "Re", "Re", "Re", "Re", "Re", "Re", "Re", "Re", "Re", "Re", "Re", "Re", "Re", "Re", "Re", "Re", "Re", "Re", "Re", "Re"], "positions_angstrom": [[5.106, 4.09, 5.674], [3.019, 6.564, 5.656], [6.937, 1.785, 5.663], [1.862, 1.575, 5.519], [2.045, 3.654, 5.948], [3.994, 1.327, 5.938], [7.42, 6.055, 5.875], [7.181, 3.943, 5.5], [3.555, 4.91, 6.831], [1.729, 1.43, 7.822], [7.042, 3.779, 7.852], [5.095, 6.152, 7.803], [7.208, 5.921, 7.96], [5.968, 0.986, 8.215], [2.098, 5.686, 8.199], [4.06, 3.332, 8.212], [3.608, 6.893, 9.187], [7.47, 2.177, 9.187], [7.036, 5.766, 10.136], [3.666, 1.083, 10.177], [1.74, 3.388, 10.155], [3.848, 3.179, 10.405], [4.111, 5.281, 10.48], [5.982, 2.901, 10.572], [0.664, 0.542, 10.528], [7.724, 4.238, 13.886], [5.627, 6.555, 11.499], [3.661, 3.041, 12.59], [1.716, 5.377, 12.622], [5.645, 0.6, 12.568], [0.547, 0.396, 12.71], [0.828, 2.492, 12.767], [2.629, 0.126, 12.814], [5.909, 4.809, 12.832], [4.107, 1.358, 13.682], [3.779, 5.135, 12.559], [7.254, 2.8, 15.364], [9.446, 4.518, 15.267], [9.119, 7.258, 14.942], [11.998, 3.737, 15.358], [11.583, 6.317, 15.45], [9.906, 1.935, 15.102], [14.126, 5.535, 15.278], [13.855, 8.177, 15.414], [8.315, 1.577, 17.374], [10.464, 3.344, 17.45], [10.054, 6.007, 17.426], [12.999, 2.484, 17.54], [12.64, 5.125, 17.511], [12.249, 7.79, 17.474], [7.939, 4.25, 17.444], [14.822, 6.908, 17.467], [7.317, 2.804, 19.76], [9.477, 4.572, 19.76], [9.109, 7.225, 19.76], [12.006, 3.688, 19.76], [11.638, 6.341, 19.76], [9.845, 1.919, 19.76], [14.166, 5.456, 19.76], [13.798, 8.11, 19.76], [8.282, 1.624, 21.985], [10.443, 3.393, 21.985], [10.075, 6.046, 21.985], [12.971, 2.509, 21.985], [12.603, 5.162, 21.985], [12.235, 7.815, 21.985], [7.914, 4.278, 21.985], [14.763, 6.93, 21.985]]}, "notes_on_the_results": {"warnings": ["The ceramic's top, from which the height is taken, is at its highest N, and 0.28 Å above the bare face's. Of the atoms in its outer 1 Å, 1 of 4 N has risen by 0.29 Å, 1 of 4 Ta has risen by 0.18 Å and 2 of 4 N have sunk by 0.12 to 0.29 Å. The rest have kept their heights within 0.1 Å."]}, "run_times": ["search of a film's placings with PET-MAD (68 atoms): 79 s on 16 vCPUs (AMD EPYC).", "r²SCAN+rVV10 relaxation of a slab, 5 runs (32 to 68 atoms): 47 to 286 s each on 16 vCPUs (AMD EPYC, Intel Xeon)."]}